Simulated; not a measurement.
{"material": "amorphous SiO₂/largely crystalline HfO₂ with an oxide layer of 50% Be and 50% Ra", "family": "dipole layers between amorphous silica and largely crystalline hafnia", "design": {"dopant": "Ra", "codopant": "Be", "share": 50}, "added_cations_1e14_per_cm2": {"Be": 3.63, "Ra": 3.63}, "method": "Learned potentials made this structure. NEP89 quenched the two films, and PET-MAD relaxed them, and then, with every mass set to 25 u, melted the middle of the stack at 5000 K, held it at 3200 K for 4.5 ps, cooled it to 1400 K in 9 ps and then to 100 K, and relaxed it. r²SCAN at 500 eV (PAW, Γ point, dipole correction) then relaxed it for up to 12 steps, towards 0.12 eV/Å. Atoms tagged 0 stayed where the potentials put them, and those tagged 2 moved as one body. The undoped stacks' and crystalline oxides' values were calculated beforehand in the DFT code, with the same PAW files. A threshold shift is the vacuum step of a blank, which is the same stack with a layer of HfO₂, less this stack's.", "check_against_measurements": "This method missed its check: for six elements, differences between mean shifts were 0.32 V off, where 0.25 was allowed and predicting no change gives 0.44. That supports a large change's direction, and not its size. The other quantities are unchecked. No measured shift was compared for Be. No measured shift was compared for Ra.", "limits": "There is no silicon channel, gate metal or fixed charge, and the layer was put at the interface by hand. The potentials have no explicit long-range electrostatics. PET-MAD's energies favour large dipoles more than r²SCAN's do, so it probably exaggerates differences between layers. The slab's free faces can set its gap. The melt's height is fixed by an assumed volume for each oxide, which the added thickness mostly repeats.", "note": "This is one small glass. Its step scatters from glass to glass by 0.6 to 1.2 V, depending on the layer, so only the mean of many is a prediction. A state's shares are as the DFT code divides it among the atoms, and another division would give other shares.", "zero_of_the_shifts": "The blank only adds HfO₂ to HfO₂, which should shift nothing, yet its vacuum step lies 0.26 ± 0.05 V from that of the stack with no layer, for an unknown cause. So the zero of these shifts is unsure by about that much, and those from the blank were mostly more negative than the measured ones.", "threshold_shift_of_all_cells_V": {"mean": -0.628, "standard_error": 0.077, "cells": 128, "mean_from_the_stack_with_no_layer": -0.363}, "r2SCAN": {"vacuum_step_hafnia_less_silica_eV": -2.092, "slab_gap_eV": 3.157, "highest_filled_state_shares": {"Si": 0.02, "O": 0.94, "Hf": 0.01, "Be": 0.01, "Ra": 0.03}, "lowest_empty_state_shares": {"Si": 0.0, "O": 0.46, "Hf": 0.54, "Be": 0.0, "Ra": 0.0}, "threshold_shift_V": 0.932, "largest_force_left_eV_per_angstrom": 0.092, "dopants": {"Be": {"effective_coordination_number": 2.97, "oxygen_bond_angstrom": 1.53, "share_of_its_oxygens_on_Si": 0.5, "share_of_its_oxygens_on_Hf": 0.5}, "Ra": {"effective_coordination_number": 6.84, "oxygen_bond_angstrom": 2.85, "share_of_its_oxygens_on_Si": 0.36, "share_of_its_oxygens_on_Hf": 0.72}}, "Si_O_Si_bridges": 44, "oxygens_on_one_Si": 8, "O_O_bonds": 0}, "structure_from_the_learned_potentials": {"cell_angstrom": [10.5, 10.5, 29.0], "elements": "Si Si O O Si O Si O Si Si O O O O O O Si O O Si O O Si O O O O O Si O O O O Si O O Si Si O O Si O Si Si O O Si Si O O O O O O Si O O O O O O O Si O O Si O Si Si O O Si O O O O O O Hf O Hf O O O Hf O O O O O O O Hf O O Hf O O O Hf O Hf Hf Hf Hf O Hf O Hf Hf O Hf O O O O O Hf O O Hf Hf O O Hf Hf O O O O O O O O O Hf Hf O O O Hf O Hf Hf Be Ra O O O Ra O Be O Ra O O Ra Be O Be", "tags": "0101000011100001110111100100111111100110000111000101011000111001111011102221111221112111112212221111212212212112212121122121211112111222112111121111111111111111", "positions_angstrom": [[4.026, 0.804, 6.078], [8.338, 2.701, 12.26], [7.85, 9.579, 5.232], [7.991, 6.833, 9.752], [6.425, 9.243, 5.99], [7.815, 1.216, 8.446], [9.622, 6.257, 5.907], [5.628, 2.714, 8.725], [4.731, 7.677, 10.838], [2.778, 2.534, 10.499], [0.998, 5.592, 11.657], [0.784, 2.546, 5.387], [5.471, 4.987, 5.438], [0.204, 5.222, 5.207], [9.85, 6.064, 7.526], [5.509, 7.604, 9.425], [6.74, 1.825, 9.582], [1.92, 9.821, 9.341], [6.724, 6.075, 7.499], [6.578, 6.435, 9.056], [10.316, 4.392, 9.615], [3.736, 3.793, 10.179], [0.333, 4.174, 11.135], [9.876, 7.841, 5.56], [8.093, 5.905, 5.398], [4.229, 9.208, 11.052], [2.8, 4.302, 5.326], [1.184, 4.244, 7.4], [8.742, 8.158, 10.349], [5.867, 0.662, 10.32], [1.513, 6.281, 9.182], [2.184, 2.012, 9.108], [5.145, 0.193, 12.935], [4.818, 4.071, 9.005], [5.881, 5.102, 9.67], [3.598, 0.368, 7.611], [8.024, 10.09, 8.355], [1.875, 6.631, 10.736], [7.499, 9.321, 15.632], [4.524, 2.376, 5.922], [1.084, 0.961, 5.69], [5.212, 10.276, 5.606], [9.383, 9.387, 5.802], [10.444, 0.47, 12.767], [7.615, 3.306, 13.586], [3.499, 1.299, 11.238], [1.238, 4.073, 5.788], [2.177, 0.593, 8.4], [4.113, 4.438, 7.579], [1.557, 8.119, 11.324], [6.049, 7.687, 5.591], [3.484, 6.614, 10.882], [2.629, 0.649, 5.21], [7.986, 9.498, 9.842], [4.732, 0.234, 11.387], [6.734, 9.429, 7.592], [9.28, 9.691, 7.407], [1.032, 0.646, 7.278], [7.512, 2.575, 10.835], [1.508, 3.088, 11.292], [10.21, 8.38, 9.669], [10.432, 10.447, 5.109], [4.257, 4.004, 6.021], [8.963, 1.209, 12.681], [9.599, 3.712, 12.025], [0.857, 9.255, 10.401], [0.362, 0.029, 11.263], [0.467, 5.274, 8.42], [1.924, 2.401, 14.349], [8.943, 8.216, 11.918], [2.116, 4.002, 13.956], [6.55, 6.152, 5.905], [5.478, 9.754, 23.079], [7.944, 8.335, 21.737], [2.929, 9.878, 23.193], [9.939, 10.025, 16.942], [9.873, 4.666, 15.059], [7.495, 3.154, 19.269], [1.129, 5.464, 14.809], [10.452, 9.905, 23.236], [9.78, 1.331, 22.883], [9.493, 7.515, 14.47], [10.459, 7.877, 21.064], [2.866, 8.635, 17.832], [9.547, 4.668, 22.75], [0.807, 10.012, 19.738], [5.854, 5.705, 14.342], [1.517, 7.301, 14.151], [2.201, 3.275, 19.484], [0.105, 4.544, 21.057], [3.04, 6.535, 23.12], [7.968, 4.483, 21.566], [4.002, 4.412, 19.429], [0.544, 2.994, 23.029], [8.413, 6.36, 23.21], [6.7, 9.939, 21.51], [0.132, 9.749, 13.777], [8.759, 8.463, 18.525], [5.305, 4.902, 21.02], [8.99, 8.245, 16.343], [5.508, 1.279, 21.274], [4.548, 8.264, 18.906], [4.183, 8.217, 22.631], [1.873, 2.99, 21.504], [5.975, 9.918, 16.685], [2.696, 8.244, 21.217], [1.585, 9.941, 21.586], [7.651, 0.14, 19.742], [4.235, 1.031, 22.884], [9.537, 10.34, 18.858], [5.613, 8.029, 17.344], [9.605, 8.01, 22.788], [0.353, 6.42, 23.092], [5.383, 8.3, 20.876], [2.774, 4.782, 21.276], [5.352, 4.953, 18.003], [5.761, 1.721, 23.891], [2.006, 6.878, 17.801], [7.898, 6.084, 12.991], [8.631, 2.94, 23.592], [6.909, 6.309, 21.693], [9.463, 3.267, 19.66], [8.019, 0.85, 22.162], [9.882, 1.834, 18.409], [4.303, 4.918, 22.785], [7.291, 5.057, 17.972], [1.391, 2.326, 15.863], [5.049, 10.267, 18.675], [1.115, 6.372, 19.524], [3.459, 2.995, 22.954], [10.422, 1.671, 21.049], [7.334, 3.893, 16.311], [3.598, 6.422, 19.094], [5.532, 6.747, 23.067], [2.713, 1.126, 21.362], [1.667, 6.445, 21.522], [6.208, 1.528, 19.038], [6.777, 1.192, 17.182], [5.991, 4.274, 23.571], [2.445, 5.633, 16.319], [7.948, 5.132, 14.796], [4.593, 2.606, 18.749], [9.635, 6.812, 19.189], [6.82, 2.788, 22.652], [8.732, 7.335, 13.082], [4.081, 7.917, 14.271], [3.414, 1.802, 14.199], [4.533, 10.324, 15.461], [7.629, 6.337, 19.723], [2.344, 1.059, 17.91], [0.856, 1.662, 13.386], [4.378, 0.649, 14.15], [9.415, 4.858, 18.502], [4.774, 3.719, 15.584], [7.935, 6.419, 16.563], [0.074, 7.126, 17.294], [9.134, 1.851, 15.699], [0.316, 8.262, 13.959], [5.614, 7.25, 12.119], [6.375, 6.238, 12.966]]}, "structure_after_r2SCAN": {"cell_angstrom": [10.5, 10.5, 29.0], "elements": "Si Si O O Si O Si O Si Si O O O O O O Si O O Si O O Si O O O O O Si O O O O Si O O Si Si O O Si O Si Si O O Si Si O O O O O O Si O O O O O O O Si O O Si O Si Si O O Si O O O O O O Hf O Hf O O O Hf O O O O O O O Hf O O Hf O O O Hf O Hf Hf Hf Hf O Hf O Hf Hf O Hf O O O O O Hf O O Hf Hf O O Hf Hf O O O O O O O O O Hf Hf O O O Hf O Hf Hf Be Ra O O O Ra O Be O Ra O O Ra Be O Be", "tags": "0101000011100001110111100100111111100110000111000101011000111001111011102221111221112111112212221111212212212112212121122121211112111222112111121111111111111111", "positions_angstrom": [[4.026, 0.804, 6.078], [8.288, 2.719, 12.192], [7.85, 9.579, 5.232], [7.942, 6.834, 9.749], [6.425, 9.243, 5.99], [7.815, 1.216, 8.446], [9.622, 6.257, 5.907], [5.628, 2.714, 8.725], [4.703, 7.717, 10.791], [2.748, 2.551, 10.482], [0.974, 5.61, 11.65], [0.784, 2.546, 5.387], [5.471, 4.987, 5.438], [0.204, 5.222, 5.207], [9.85, 6.064, 7.526], [5.447, 7.591, 9.364], [6.73, 1.828, 9.576], [1.883, 9.821, 9.328], [6.724, 6.075, 7.499], [6.542, 6.432, 9.048], [10.293, 4.41, 9.611], [3.72, 3.8, 10.171], [0.303, 4.193, 11.133], [9.876, 7.841, 5.56], [8.093, 5.905, 5.398], [4.189, 9.245, 10.953], [2.8, 4.302, 5.326], [1.184, 4.244, 7.4], [8.712, 8.137, 10.353], [5.879, 0.706, 10.405], [1.523, 6.275, 9.175], [2.171, 2.022, 9.087], [4.938, 0.129, 12.979], [4.809, 4.064, 9.005], [5.858, 5.102, 9.671], [3.598, 0.368, 7.611], [8.024, 10.09, 8.355], [1.857, 6.643, 10.73], [7.026, 9.128, 15.623], [4.524, 2.376, 5.922], [1.084, 0.961, 5.69], [5.212, 10.276, 5.606], [9.383, 9.387, 5.802], [10.311, 0.46, 12.692], [7.48, 3.252, 13.491], [3.46, 1.313, 11.213], [1.238, 4.073, 5.788], [2.177, 0.593, 8.4], [4.113, 4.438, 7.579], [1.529, 8.133, 11.306], [6.049, 7.687, 5.591], [3.462, 6.642, 10.91], [2.629, 0.649, 5.21], [7.987, 9.497, 9.844], [4.679, 0.242, 11.397], [6.734, 9.429, 7.592], [9.28, 9.691, 7.407], [1.032, 0.646, 7.278], [7.515, 2.655, 10.754], [1.482, 3.116, 11.268], [10.177, 8.326, 9.651], [10.432, 10.447, 5.109], [4.257, 4.004, 6.021], [8.842, 1.206, 12.583], [9.557, 3.739, 12.022], [0.808, 9.238, 10.367], [0.253, -0.003, 11.204], [0.467, 5.274, 8.42], [1.694, 2.361, 14.32], [8.908, 8.147, 11.923], [1.804, 3.99, 14.003], [6.55, 6.152, 5.905], [4.962, 9.558, 23.102], [7.427, 8.139, 21.76], [2.412, 9.682, 23.215], [9.479, 9.871, 16.953], [9.516, 4.673, 15.077], [7.007, 2.983, 19.294], [0.764, 5.45, 14.79], [9.935, 9.709, 23.258], [9.263, 1.135, 22.906], [9.264, 7.609, 14.519], [9.944, 7.694, 21.099], [2.36, 8.495, 17.983], [9.03, 4.472, 22.773], [0.256, 9.86, 19.797], [5.577, 5.626, 14.198], [1.253, 7.297, 14.192], [1.742, 3.062, 19.529], [-0.4, 4.35, 21.097], [2.523, 6.339, 23.143], [7.451, 4.287, 21.589], [3.533, 4.222, 19.447], [0.027, 2.798, 23.052], [7.896, 6.165, 23.233], [6.183, 9.743, 21.532], [-0.046, 9.794, 13.765], [8.246, 8.336, 18.552], [4.797, 4.68, 21.056], [8.546, 8.106, 16.352], [4.991, 1.083, 21.297], [4.087, 8.077, 18.889], [3.666, 8.021, 22.654], [1.356, 2.794, 21.526], [5.524, 9.752, 16.681], [2.179, 8.048, 21.24], [1.068, 9.745, 21.609], [7.157, -0.021, 19.793], [3.718, 0.835, 22.906], [9.03, 10.225, 18.85], [5.058, 7.852, 17.266], [9.088, 7.814, 22.81], [-0.164, 6.225, 23.114], [4.86, 8.107, 20.899], [2.257, 4.586, 21.299], [4.931, 4.838, 18.091], [5.244, 1.525, 23.914], [1.514, 6.73, 17.872], [7.731, 6.096, 13.066], [8.114, 2.745, 23.614], [6.392, 6.113, 21.716], [8.967, 3.102, 19.663], [7.502, 0.655, 22.184], [9.399, 1.702, 18.392], [3.786, 4.722, 22.808], [6.863, 4.874, 17.934], [1.117, 2.173, 15.801], [4.612, 10.069, 18.69], [0.602, 6.185, 19.567], [2.943, 2.799, 22.977], [9.851, 1.518, 21.074], [6.884, 3.741, 16.285], [3.107, 6.228, 19.129], [5.015, 6.551, 23.09], [2.196, 0.93, 21.385], [1.15, 6.249, 21.545], [5.737, 1.354, 19.012], [6.417, 0.966, 17.224], [5.475, 4.078, 23.594], [1.975, 5.517, 16.377], [7.555, 4.947, 14.753], [4.145, 2.457, 18.651], [9.128, 6.688, 19.213], [6.304, 2.592, 22.675], [8.573, 7.336, 13.121], [3.84, 7.875, 14.089], [3.222, 1.845, 14.167], [4.13, 10.25, 15.445], [7.148, 6.178, 19.772], [1.93, 0.844, 17.886], [0.728, 1.661, 13.246], [4.112, 0.627, 14.154], [8.934, 4.715, 18.541], [4.222, 3.856, 15.645], [7.515, 6.278, 16.57], [-0.395, 7.02, 17.366], [8.823, 1.653, 15.609], [0.098, 8.31, 14.034], [5.605, 7.341, 12.064], [6.217, 6.258, 12.932]]}, "run_times": ["melt and quench of 2 cells with the learned potential PET-MAD, 64 runs (160 atoms): 2,158 to 6,108 s each on 4 vCPUs (AMD EPYC, Intel Xeon).", "r²SCAN relaxation, 128 runs (160 atoms): 242 to 1,417 s each on 16 vCPUs (AMD EPYC, Intel Xeon).", "HSE06 single point, 4 runs (160 atoms): 644 to 973 s each on 16 vCPUs (AMD EPYC, Intel Xeon)."]}